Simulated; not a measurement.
{"formula": "Mo2Mn3Si", "space_group": "R-3m", "property": "magnetic moments under pressure", "method": {"name": "r²SCAN, from cells of slightly less and more volume with the shape and atoms relaxed, at 0 K", "program": "dft", "known_error": "In our tests of r²SCAN on three strongly magnetic metals, the net moment's fall with pressure was within 12% of the measured one in two of them, but three times too small in YFe₂, and in 29 crystals whose d ln m/d ln V was 1 or more, another meta-GGA found no magnetic order in half, and typically differed by a factor of two in the rest."}, "notes": ["r²SCAN can give V, Cr or Mn moments that are too large, or that the real metal lacks, and may then make it far too soft. In one test, on ten metals in which a third or more of the atoms were of those elements and had at least 1 μB, three bulk moduli were 24 to 43% below the measured ones, and the rest within 18%.", "The remaining notes are on the crystal's structure and ground state.", "r²SCAN can give a metal moments that are too large, or that the real one lacks, and can choose the wrong order."], "caution": "The crystal's structure or ground state is in some doubt; see the notes after the results.", "values": {"log_moment_slope_with_log_volume": 2.13, "hydrostatic_bulk_modulus_GPa": 170}, "structure": {"cell": {"a": 4.802, "c": 11.868}, "sites": [["Mo", "6c", 0, 0, 0.3755], ["Mn", "9d", 0.5, 0, 0.5], ["Si", "3a", 0, 0, 0]], "relaxed_in": "r²SCAN", "starting_structure": "a calculated one from the Alexandria database"}, "ground_state": {"method": "r²SCAN", "program": "dft", "energy_above_hull_meV_per_atom": 60, "magnetic_order": "antiferromagnetic"}, "notes_on_the_results": {"notes": ["With 2% less and more volume (steps of 0.02 in ln V), and the shape and atoms relaxed, in the same magnetic order, the pressure changes by +3.57 and −3.24 GPa, which is a bulk modulus of 170 GPa. Each 1% of volume changes a by 0.36% and c by 0.29%.", "The integral of the spin density's size, which is 1.50 μB per atom, changes by −4.35% when squeezed and by +4.17% when stretched, so d ln m/d ln V is 2.13.", "The remaining notes are on the crystal's structure and ground state.", "Another structure of this formula, one built by analogy with a form of Mo₂Ni₃Si, in space group P6_3/mmc, lies 6 meV per atom below the crystal.", "In its magnetic order, a distortion strains the crystal by up to 0.5% and shifts atoms by up to 0.06 Å, which is averaged out in the structure that is given."]}, "run_times": {"this_property": ["r²SCAN relaxation in a fixed cell, 7 runs (12 atoms, 576 k-points, spin-polarised): from 28 s (1 step) to 86 s (6 steps) on 16 vCPUs, summing to 7.9 min."]}}